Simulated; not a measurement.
{"step": "CH3NH2* → CH3NH* + H*", "face": "Cu(111)", "about": "Part of a network of reactions for the thermal atomic layer deposition of Cu on itself. The slab was cut from the crystal at rev-vdW-DF2's lattice (a = 3.608 Å), and is 6.2 Å thick, with its lowest 50% of atoms held. In rev-vdW-DF2's tests of this slab with Cl, CO and an adatom, a finer k-mesh than the energies' moved an energy of adsorption by up to 0.02 eV (1.4%), a wider cell (where the site was the same) by 0.03 eV (2.2%), and more held layers by 0.04 eV (3.0%), where the percentages are of those energies' mean size.", "method": "Plane-wave PAW DFT in our DFT code. rev-vdW-DF2 made the structures and vibrations, from starts that learned potentials proposed, and r²SCAN+rVV10, optB88-vdW and RPBE are single points on those structures. optB88-vdW is close kin to rev-vdW-DF2, so their agreement shows little, and RPBE has no dispersion, so it binds large fragments too weakly. A star marks what is adsorbed. Each fragment is alone in its cell on a clean face, where a film that grows is crowded and rough. Energies are electronic, with no zero-point energy unless they say so. The slab is Cu64, with its lowest 32 atoms held, in a cell of 0.90 nm² by 22.5 Å, with a dipole correction. Its k-mesh is 2×2 shifted for structures and 4×4 shifted for energies, which are extrapolated from a Gaussian smearing of 0.2 eV. Each energy had a search for lower electronic states. rev-vdW-DF2's also tested for a magnet, and the other methods have spin only where it found one. Wavenumbers are with the slab held still, so by the reduced mass the stretch of a bond to one of its atoms is too low, by up to about half where that atom is much the lighter. Reactants and products are each at their lowest found, and apart, from runs that aren't among those timed here. Free molecules and solids were relaxed in rev-vdW-DF2 too, in cells and meshes of their own, and each method has one cutoff for them and the slab. Atoms count as bonded within 1.22 times the sum of their covalent radii plus 0.1 Å, and hollows of different stacking aren't told apart.", "search": "The learned potential PET-MAD began 18 scans and 40 guesses with the bonds half made, and refined the lowest, which it also tried at 24 other places. Another learned potential climbed from 32 copies of the lowest tops. DFT tried 1 of the lowest paths, and a lower one may exist. Moves between sites and conformers are taken to be faster than the step. One calculator jumped between all these structures, which is the likely cause of any warning on its trajectory's energy.", "known_errors": ["Against 15 barriers of small molecules on Ru, Rh, Ir and NiAl, derived from measurements (three are those of functionals that match molecular beams, one of them RPBE), the mean absolute error was 0.41 eV (46% of the mean size) in rev-vdW-DF2, 0.50 (55%) in r²SCAN+rVV10, 0.35 (39%) in optB88-vdW and 0.16 (18%) in RPBE. On average rev-vdW-DF2 put the 7 from the gas 0.56 eV (77%) too low, the 5 splittings on the surface 0.29 eV (31%) too low and the 3 recombinations 0.28 eV (22%) too high. In rev-vdW-DF2, 29 differences between them of over 0.2 eV (0.87 on average) were 58% off, and 86% had the right sign. So rev-vdW-DF2 missed our pass mark (0.2 eV and 25%, with differences under 50% off and 85% right in sign). RPBE met it. Trends between faces are barely tested. No measured case had a halogen, a precursor or a large ligand, or was on Mo or a silicide.", "A random 162 steps were searched again on PET-MAD alone, about three times as hard and from another seed. In rev-vdW-DF2 its top was over 0.1 eV lower (about 14% of a typical barrier) in 24, and that much higher in 11. Only 10 of the lower ones were converged saddles that lead to the products, and those were at most 0.5 eV lower.", "As a test of the program alone, VASP made r²SCAN+rVV10 single points on the same structures for 1099 steps of smaller fragments without spin. Its barriers differed from our DFT code's by a mean 0.004 eV (0.6% of their mean size), and by at most 0.03."], "outcome": "The top is a saddle that was converged on DFT's forces, with a negative curvature along its mode. DFT relaxations from its two sides gave the structures before and after it. Those could stop at 0.05 eV/Å, so either may be a shelf and no true minimum.", "top_above_the_reactants_eV": {"rev-vdW-DF2": 1.59, "r²SCAN+rVV10": 1.59, "optB88-vdW": 1.65, "RPBE": 1.73, "range": "0.14 eV, 9% of their mean size (0.06 eV without RPBE)"}, "top_above_the_free_molecule_eV": {"rev-vdW-DF2": 0.76, "r²SCAN+rVV10": 0.58, "optB88-vdW": 0.79, "RPBE": 1.53, "range": "0.95 eV, 104% of their mean size (0.21 eV without RPBE)", "signs": "agree"}, "reaction_energy_eV": {"rev-vdW-DF2": 0.62, "r²SCAN+rVV10": 0.46, "optB88-vdW": 0.65, "RPBE": 0.79, "range": "0.33 eV, 52% of their mean size (0.19 eV without RPBE)", "signs": "agree"}, "rates": {"about": "By transition-state theory, at kT/h over the highest in free energy of the top and the two sides, with no tunnelling, diffusion or count of equivalent paths. Where two fragments meet, a constant is per site, and is to be multiplied by both coverages. The adsorbate's atoms vibrate harmonically on a rigid slab, with imaginary modes and those under 50 cm⁻¹ raised to that, which understates the entropy of what is loosely bound.", "°C": [200, 300, 400], "forward": {"rev-vdW-DF2_zero_point_change_to_the_top_eV": -0.24, "rev-vdW-DF2_prefactor_over_the_top_at_300_°C_per_s": "4.3e+12", "log10_rate_constant_per_s": {"rev-vdW-DF2": [-1.8, 0.8, 2.6], "r²SCAN+rVV10": [-1.8, 0.8, 2.6], "optB88-vdW": [-2.4, 0.3, 2.2], "RPBE": [-3.3, -0.5, 1.5], "range": [1.5, 1.3, 1.1], "range_without_RPBE": [0.6, 0.5, 0.4]}}, "backward": {"rev-vdW-DF2_zero_point_change_to_the_top_eV": -0.06, "rev-vdW-DF2_prefactor_over_the_top_at_300_°C_per_s": "3.1e+13", "log10_rate_constant_per_s": {"rev-vdW-DF2": [3.6, 5.4, 6.7], "r²SCAN+rVV10": [2.0, 4.1, 5.5], "optB88-vdW": [3.4, 5.2, 6.5], "RPBE": [4.0, 5.7, 7.0], "range": [2.0, 1.6, 1.5], "range_without_RPBE": [1.6, 1.3, 1.2]}}, "from_the_gas": {"about": "Of an ideal gas that is trapped at every collision, and then either leaves or takes this step, on 15 sites a nm².", "collisions_per_site_and_s_at_10_Pa": [14000.0, 13000.0, 12000.0], "log10_chance_per_collision": {"rev-vdW-DF2": [-10.2, -8.9, -8.0], "r²SCAN+rVV10": [-8.3, -7.3, -6.6], "optB88-vdW": [-10.4, -9.1, -8.1], "RPBE": [-18.3, -15.6, -13.7], "range": [10.0, 8.3, 7.1], "range_without_RPBE": [2.1, 1.8, 1.5]}}}, "in_rev-vdW-DF2": {"apart": {"CH3NH2*": "N to 1 Cu", "CH3NH*": "N to 2 Cu", "H*": "H to 3 Cu"}, "along_the_path": {"before": {"eV_against_the_top_on_the_structures_mesh": -1.66, "parting_N5–H7_Å": 1.02, "bonded": "N to 1 Cu"}, "top": {"eV_against_the_top_on_the_structures_mesh": 0.0, "parting_N5–H7_Å": 1.62, "bonded": "N to 2 Cu; H to 1 Cu"}, "after": {"eV_against_the_top_on_the_structures_mesh": -0.79, "parting_N5–H7_Å": 2.56, "bonded": "N to 2 Cu; H to 2 Cu"}}, "at_the_top": {"bonds_to_the_slab_Å": {"N5–Cu(s)": [2.03, 2.33], "H7–Cu(s)": [1.69]}, "own_bonds_Å": {"C1–H2": 1.1, "C1–H3": 1.1, "C1–H4": 1.1, "C1–N5": 1.47, "N5–H6": 1.03}, "bader_charge_e": -0.3, "bader_charges_e": {"C1": 0.31, "H2": 0.01, "H3": 0.02, "H4": 0.01, "N5": -0.97, "H6": 0.35, "H7": -0.03}, "work_function_eV": {"clean": 5.02, "with_it": 4.36}, "d_band_centre_of_the_bonded_atoms_when_clean_eV": -2.44, "largest_move_of_a_slab_atom_Å": 0.17, "wavenumbers_cm-1": "1166i 70 90 145 174 204 340 614 792 982 1018 1067 1216 1308 1383 1419 1436 2902 2964 2980 3325", "structure_Å": "C1 0.00 0.00 2.89; H2 0.25 0.99 2.47; H3 -0.85 0.12 3.59; H4 0.87 -0.36 3.46; N5 -0.37 -0.92 1.81; H6 -0.70 -1.80 2.22; H7 0.81 -1.82 1.15; Cu(s) -1.50 -0.56 0.16; Cu(s) 1.09 -0.59 0.02"}}, "notes": ["No barrier was sought between the gas and its adsorbed state."], "run_times": ["a search for a fragment's poses with the learned potential PET-MAD (71 atoms): 145 s on 16 vCPUs (AMD EPYC).", "a search for a step's saddles with the learned potential PET-MAD (71 atoms): 932 s on 16 vCPUs (AMD EPYC).", "rev-vdW-DF2 search for a saddle and its ends in our DFT code, with the learned potential PET-MAD choosing the steps (71 atoms): 384 s on 16 vCPUs (AMD EPYC).", "rev-vdW-DF2 relaxation of a slab in our DFT code (64 atoms): 33 s on 16 vCPUs (AMD EPYC).", "rev-vdW-DF2 single point on a slab in our DFT code, with a search for lower electronic states, 3 runs (64 to 71 atoms): 61 to 1,157 s each on 16 vCPUs (AMD EPYC, Intel Xeon).", "r²SCAN+rVV10 single point on a slab in our DFT code, with a search for lower electronic states, 2 runs (64 to 71 atoms): 156 to 303 s each on 16 vCPUs (AMD EPYC, Intel Xeon).", "optB88-vdW single point on a slab in our DFT code, with a search for lower electronic states, 2 runs (64 to 71 atoms): 51 to 252 s each on 16 vCPUs (AMD EPYC, Intel Xeon).", "RPBE single point on a slab in our DFT code, with a search for lower electronic states, 2 runs (64 to 71 atoms): 42 to 91 s each on 16 vCPUs (AMD EPYC, Intel Xeon).", "searches for saddles and their ends with a learned potential, and not DFT (71 atoms): 19 s on one shared H100.", "rev-vdW-DF2 force constants of an adsorbate by finite differences in our DFT code, 2 runs (71 atoms): 232 to 359 s each on 16 vCPUs (AMD EPYC)."]}